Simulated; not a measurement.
{"formula": "CaAg2GeBr6", "space_group": "C2/c", "property": "orbital make-up of the electronic states", "method": {"name": "r²SCAN+rVV10, with Löwdin's projections of the states", "program": "our DFT code", "known_error": "In our tests on 61 crystals, our DFT code and VASP agreed within 0.05 eV on a centre and 1 point on a share nine times in ten, but another choice of orbitals often changes a share by 10 to 60% of itself, and typically moves a centre by 0.1 eV, or by 0.3 for an early metal's d and 0.7 for a metal's p."}, "notes": ["Our DFT code projects the states on free atoms' orbitals, made orthogonal by Löwdin's method, and our own script averages over energy, so counts and shares are approximate.", "A shell's centre is the mean energy of the middle 80% of its filled states, over all its element's atoms, and its marks are the means around their 10% and 90% points. Its count includes its share of the bonds, so a formally empty shell has one too.", "Energies are from the valence-band top, and states are counted down to −12 eV, or −17 for Ge 4s, Ge 4p and Br 4p. A shell may have gaps between its marks, so its centre is a mean and needn't be a level. Weight in a distant band can pull a mark far out, and the centre too.", "The shares of the highest filled and the lowest empty state are means over any states that are degenerate with them. Those within 0.3 eV can differ, since a flatter band nearby can outweigh that state.", "The empty d shell of Ca is projected on for the shares, and not for the counts.", "The d shell of Ca is wide enough to take in part of the neighbours' states, so its weight in the filled states can be too high.", "These states are calculated without spin–orbit coupling, which would split Br 4p.", "The remaining notes are on the crystal's structure and ground state.", "r²SCAN+rVV10 puts Cu's and Ag's filled d levels too high, so such a compound's gap is typically 1 to 2 eV too narrow, and can close."], "caution": "Some of these results are doubtful; see the notes after them.", "structure": {"cell": {"a": 12.483, "b": 12.838, "c": 7.425, "beta": 101.18}, "sites": [["Ag", "8f", 0.1211, 0.0866, 0.2882], ["Ca", "4e", 0, 0.4172, 0.25], ["Ge", "4e", 0, 0.7523, 0.25], ["Br", "8f", 0.1247, 0.2601, 0.1052], ["Br", "8f", 0.1311, 0.422, 0.6193], ["Br", "8f", 0.1246, 0.101, 0.646]], "relaxed_in": "r²SCAN+rVV10", "starting_structure": "a calculated one from the Alexandria database"}, "values": {"filled_shells": {"Ag 4d": {"electrons_per_atom": 9.9, "centre_eV": -2.43, "lower_mark_eV": -3.7, "upper_mark_eV": -0.9}, "Ge 4s": {"electrons_per_atom": 2.0, "centre_eV": -6.05, "lower_mark_eV": -8.7, "upper_mark_eV": -0.1}, "Ge 4p": {"electrons_per_atom": 1.6, "centre_eV": null, "lower_mark_eV": null, "upper_mark_eV": -1.6}, "Br 4p": {"electrons_per_atom": 5.5, "centre_eV": -2.3, "lower_mark_eV": -3.9, "upper_mark_eV": -0.7}}, "shares_within_0.3_eV_of_the_valence_band_top_percent": {"Br 4p": 64, "Ge 4s": 18, "Ag 4d": 13, "Ca 3d": 2, "Ge 4p": 1, "the rest": 2}, "shares_within_0.3_eV_of_the_conduction_band_bottom_percent": {"Ge 4p": 26, "Br 4p": 16, "Ca 3d": 2, "Ag 4d": 1, "Ge 4s": 1, "the rest": 54}, "shares_of_the_highest_filled_state_percent": {"Br 4p": 64, "Ge 4s": 19, "Ag 4d": 12, "Ca 3d": 2, "Ge 4p": 1, "the rest": 1}, "shares_of_the_lowest_empty_state_percent": {"Br 4p": 18, "Ge 4p": 9, "Ge 4s": 2, "Ag 4d": 2, "Ca 3d": 1, "the rest": 68}}, "ground_state": {"method": "r²SCAN+rVV10", "program": "our DFT code", "energy_above_hull_meV_per_atom": 31, "magnetic_order": "none"}, "notes_on_the_results": {"notes": ["Part of Ge 4p lies far down, among the s bands, which pull its lower mark down to −13.7 eV, and can pull its centre too, which comes out at −4.24 eV, so neither is given as a value.", "The rest of the states lies in shells that aren't named, such as most elements' outer s, or in no orbital, as between the atoms. At the conduction-band bottom it is so large that the named shells are a poor description. Most metals' empty p shells aren't projected on, so their neighbours' counts and shares take in part of that weight.", "The remaining notes are on the crystal's structure and ground state.", "The crystal's relaxation moved far from the starting structure."]}, "run_times": {"this_property": ["Our DFT code, r²SCAN+rVV10 single point with density of states, 2 runs (20 atoms, 36 k-points, 392-point k-mesh for the density of states): 81 s to 1.8 min each on 16 vCPUs (Intel Xeon).", "Of these, the runs added for the analysis of the shells (methods run: r²SCAN+rVV10) used 22 vCPU-minutes.", "Of these, the runs added for the analysis of the band edges (methods run: r²SCAN+rVV10) used 29 vCPU-minutes.", "A calculation may also rest on runs that weren't added for it."]}}